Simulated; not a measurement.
{"formula": "NbRhIrZn", "space_group": "I-4m2", "property": "Bader charges", "method": {"name": "r²SCAN, with Bader's analysis of the density", "program": "our DFT code", "known_error": "In our tests on over 100 crystals, our DFT code's and VASP's mean charges of an element differed by 0.01 e in the median, and by about 0.3 e at most, in perchlorates, where our DFT code's match a calculation with all the electrons."}, "notes": ["A Bader charge is not an oxidation state: in a salt it's usually smaller, and in an alloy it also counts how the atoms share the space.", "Our own script averages the atoms' charges, and gives any maximum of the density on a bond between two like atoms of a non-metal or metalloid to those atoms.", "Electrons between the atoms, as in an electride, count as an atom's unless the density has a maximum there.", "The values leave out spin–orbit coupling."], "values": {"mean_charges_e": {"Nb": 1.52, "Rh": -0.67, "Ir": -1.17, "Zn": 0.33}, "mean_basin_volumes_Å3": {"Nb": 12.1, "Rh": 16.4, "Ir": 19.3, "Zn": 11.0}}, "structure": {"cell": {"a": 4.081, "c": 7.064}, "sites": [["Nb", "2a", 0, 0, 0], ["Rh", "2c", 0, 0.5, 0.25], ["Ir", "2d", 0, 0.5, 0.75], ["Zn", "2b", 0, 0, 0.5]], "relaxed_in": "r²SCAN", "starting_structure": "a calculated one from the Alexandria database"}, "ground_state": {"method": "r²SCAN", "program": "our DFT code", "energy_above_hull_meV_per_atom": 0, "magnetic_order": "none"}, "run_times": {"this_property": ["Our DFT code, r²SCAN single point with Bader charges (4 atoms, 3,888 k-points): 33 s on 4 vCPUs (AMD EPYC)."]}}